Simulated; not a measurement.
{"formula": "La2Pt4AgP3", "space_group": "P-4m2", "property": "optical response and colour of a metal", "method": {"name": "r²SCAN", "program": "dft", "known_error": "In our tests on 21 metals, its reflectance near 633 nm missed the measured one by 4 percentage points in the median, but by 19 to 28 in copper, TiN and AuAl₂, and in an earlier test by 38 in VN."}, "notes": ["The spectrum is that of independent particles, without local fields or spin–orbit coupling. The free electrons' damping isn't calculated, but taken as 0.1 eV. The transitions between bands are smeared by 0.1 eV, and their lifetimes, which would smooth peaks and dips, are left out.", "A reflectance is a flat surface's at normal incidence, and the colour is that of its mirror reflection in daylight. They and ε are means over polarisations. The film is free-standing and has that mean ε, and the sunlight is AM1.5G. The sphere is far smaller than the wavelength, and a value for a range is a mean over photon energy. The dip is the lowest clear local minimum from 390 to 750 nm, and its place is only rough.", "r²SCAN misplaces the f levels of La, so the transitions from or to them are unreliable.", "The lowest plasmon is taken as the first energy at which ε₁ rises through zero with an ε₂ under 2, or under 5 if that zero is sharp. The strongest peak of energy loss can lie far higher. Over 8 eV ε₁ often grazes zero, so the plasmon can be many eV wide, and another zero could have counted. Its energy hasn't been tested against measurement."], "structure": {"cell": {"a": 4.282, "c": 10.198}, "sites": [["La", "2g", 0, 0.5, 0.2449], ["Pt", "1a", 0, 0, 0], ["Pt", "1b", 0.5, 0.5, 0], ["Pt", "2g", 0, 0.5, 0.6503], ["Ag", "1c", 0.5, 0.5, 0.5], ["P", "1d", 0, 0, 0.5], ["P", "2g", 0, 0.5, 0.8762]], "relaxed_in": "r²SCAN", "starting_structure": "a guess, made by putting other elements into a known structure and scaling its cell"}, "values": {"unscreened_plasma_energy_of_free_electrons_eV": 3.5, "least_unscreened_plasma_energy_over_polarisations_eV": 2.51, "polarisation_of_plasmon_and_onset": "across c", "lowest_plasmon_eV": 13.66, "interband_onset_eV": null, "reflectance_percent": {"450 nm": 45, "550 nm": 44, "633 nm": 43, "650 nm": 42}, "permittivity_at_633_nm": {"ε1": 8.1, "ε2": 14}, "dip_in_reflectance": {"wavelength_nm": 720, "reflectance_percent": 39}, "interband_ε2": {"0.5 eV": 61, "0.75 eV": 22, "1 eV": 18, "1.25 eV": 17, "1.5 eV": 13, "2 eV": 14, "3 eV": 16, "5 eV": 7.7}, "colour_CIELAB": {"L*": 72, "a*": 0, "b*": -2, "C*": 2}, "sunlight_absorbed_by_an_opaque_piece_percent": 51, "daylight_through_a_10_nm_film_percent": 29, "width_of_hyperbolic_range_eV": 0.0, "absorption_of_a_small_sphere_in_water_um2_per_um3": {"400 to 700 nm": 13, "700 to 1350 nm": 8.0}, "mean_interband_ε2_from_800_to_2500_nm": 22}, "ground_state": {"method": "r²SCAN", "program": "dft", "energy_above_hull_meV_per_atom": 182, "magnetic_order": "none"}, "notes_on_the_results": {"notes": ["The free electrons' plasma energy is 3.50 eV (3.9 across c and 2.5 along c). The plasmon is given for light polarised across c, where the crystal conducts best. That polarisation's ε₁ first rises through zero at 1.10 eV, but with an ε₂ of 16 that is too damped to count as a plasmon. The lowest zero that is sharp, or has little loss, is the plasmon at 13.66 eV.", "Up to 8 eV, the mean ε₂ of the transitions between bands has a local peak of 17 at 2.9 eV. For light polarised across c, the ε₂ of the transitions between bands is already over 1 at 0.3 eV, the lowest energy that is looked at, so no onset is given. A clear window, in which it stays under 1 just above the plasmon, is looked for only where the plasmon lies under 5 eV.", "Between 0.5 and 5 eV, a small sphere of it in water absorbs with its most prominent peak at 1.54 eV, where its cross-section for each volume is 10 μm² per μm³ and ε is 3.3 + 11i for the polarisation that absorbs most. By 5 eV that cross-section has risen further, to 48. The sphere's plasmon needs ε₁ near −3.5 and a small ε₂.", "From 7.05 eV to 7.44 eV, ε₁ is negative for one polarisation and positive for another, and that is the widest of several such stretches. But to count as hyperbolic it has to be larger in size than ε₂ in both, and no such range is 0.05 eV wide. Within that stretch it comes nearest at 7.29 eV, where ε is −0.33 + 7.1i across c and 0.37 + 7.7i along c."]}, "run_times": {"this_property": ["r²SCAN single point with independent-particle optics (10 atoms, 294 k-points, 147-point k-mesh for the optics, 165 bands, k·p interpolation between the k-points): 91 s on 4 vCPUs (Intel Xeon)."]}}